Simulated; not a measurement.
{"formula": "BaCu2Ge", "space_group": "Pmmn", "property": "electric field gradients and quadrupole couplings", "method": {"name": "r²SCAN", "program": "dft", "known_error": "In our tests on 74 crystals, 83 quadrupole couplings of various elements lay typically 10% from the measured ones, and within 25% four times in five, though small ones can be far off."}, "notes": ["The gradients are for atoms at rest. Vzz is the tensor's principal value of largest size. A coupling is the size of eQVzz/h, for the isotope's tabulated quadrupole moment Q (Stone, IAEA, INDC(NDS)-0833, 2021)."], "caution": "Some of these results are doubtful; see the notes after them.", "values": {"sites": {"Ba": {"Vzz_1e21_V_per_m2": -9.17, "asymmetry": 0.29, "isotope": "137Ba", "quadrupole_coupling_size_MHz": 52.3, "highest_NQR_line_MHz": 26.5}, "Cu": {"Vzz_1e21_V_per_m2": 8.02, "asymmetry": 0.12, "Vzz_axis": "at 79° to its shortest bond (to Cu)", "isotope": "63Cu", "quadrupole_coupling_size_MHz": 42.7, "highest_NQR_line_MHz": 21.4}, "Ge": {"Vzz_1e21_V_per_m2": 1.94, "asymmetry": 0.16, "isotope": "73Ge", "quadrupole_coupling_size_MHz": 9.2, "highest_NQR_line_MHz": 1.53}}}, "structure": {"origin_choice": 2, "cell": {"a": 4.26, "b": 6.664, "c": 6.137}, "sites": [["Ba", "2a", 0.25, 0.25, 0.1061], ["Cu", "4e", 0.25, 0.0599, 0.5732], ["Ge", "2b", 0.25, 0.75, 0.3329]], "relaxed_in": "r²SCAN", "starting_structure": "a calculated one from the Alexandria database"}, "ground_state": {"method": "r²SCAN", "program": "dft", "energy_above_hull_meV_per_atom": 60, "magnetic_order": "none"}, "notes_on_the_results": {"notes": ["Among the atoms of Cu, Vzz lies along 2 different directions.", "By Löwdin's projections, Cu's d orbitals hold 9.76 electrons, and dxy + dx²−y² − (dxz + dyz)/2 − dz² is −0.04, with z along the axis of Vzz. These counts move charge from anions to cations, so they compare only between sites with like neighbours, and to about 0.03 electron. A positive imbalance makes Vzz more positive, but uneven p orbitals, which aren't counted, often outweigh it.", "At Ba and Ge, a coarser mesh of k-points may change the gradient by up to a quarter, or by 0.04 × 10²¹ V/m² where it is small."]}, "run_times": {"this_property": ["r²SCAN single point with electric field gradients, 2 runs (8 atoms): 17 s (1,078 k-points) and 27 s (2,268 k-points) on 16 vCPUs (AMD EPYC).", "r²SCAN single point (8 atoms, 480 k-points): 42 s on 4 vCPUs (AMD EPYC).", "Together these used 15 vCPU-minutes."]}}